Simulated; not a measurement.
{"formula": "Mg4MnSe5", "space_group": "I-4", "property": "relaxed structure and formation energy", "method": {"name": "r²SCAN+rVV10", "program": "dft", "known_error": "On compounds with a large volume per atom in our tests, it missed measured formation enthalpies by 0.06 eV per atom and volumes by 1.7% on average. Its competing phases and elements may have used any of our builds. Put on one zero, their energies agreed within 0.13 meV per atom in nine of ten, but about one magnetic run in fifty ended in another state."}, "notes": ["A learned potential took the relaxation's first steps, and DFT finished it. No distortion of lower symmetry was looked for, except any that an order of spins or orbitals brings, so the crystal may be unstable against one.", "The hull is built from a list of measured and predicted phases of these elements, in the same method. Most of those were relaxed by a learned potential and then loosely by DFT, which in a few left the potential's cell as it was.", "In our tests the cohesive energies of 22 transition metals missed by 0.4 eV per atom on average, and a compound carries its elements' errors in proportion.", "A label such as Se1 counts that element's sites, in the structure's order.", "The formation energy is relative to hcp Mg, antiferromagnetic δ-Mn (lower in r²SCAN+rVV10 than its usual form) and trigonal Se.", "Its gap is called direct or indirect in the zone of the magnetic cell, which is twice as large as the crystal's primitive cell and folds its bands.", "Without a U, the gap in r²SCAN+rVV10 of a compound with moments on an open d shell can be several times too narrow.", "r²SCAN+rVV10 can choose the wrong magnetic order, or give one to a crystal that really has none."], "caution": "Some of these results are doubtful; see the notes after them.", "structure": {"cell": {"a": 9.348, "c": 5.913}, "sites": [["Mg", "8g", 0.1002, 0.2994, 0.4993], ["Mn", "2a", 0, 0, 0], ["Se", "2c", 0, 0.5, 0.25], ["Se", "8g", 0.0988, 0.8013, 0.7525]], "relaxed_in": "r²SCAN+rVV10", "before_relaxation": {"source": "a calculated one, made by putting other elements into a structure from the Materials Project or the Crystallography Open Database and relaxing it with the learned potential PET-OMat", "space_group": "I-4", "cell": {"a": 9.445, "c": 5.973}, "sites": [["Mg", "8g", 0.1008, 0.2991, 0.4991], ["Mn", "2a", 0, 0, 0], ["Se", "2c", 0, 0.5, 0.25], ["Se", "8g", 0.0976, 0.8027, 0.7546]]}}, "values": {"formation_energy_eV_per_atom": -1.334, "energy_above_hull_meV_per_atom": 31, "cohesive_energy_eV_per_atom": 3.76, "band_gap_eV": 2.8, "gap_is_direct": true, "least_direct_gap_eV": 2.8, "density_g_per_cm3": 3.52, "volume_Å3_per_atom": 25.83, "magnetic_order": "antiferromagnetic", "kind_of_order_is_decided_in_this_method": false, "net_moment_μB_per_formula_unit": 0.0, "dimensions_of_bonding": 3, "is_polar": false, "nearest_neighbours_Å": {"Mn–Se": 2.54, "Mg–Se": 2.56}, "neighbours": {"Mg": "4 Se (1 at 2.56 and 3 at 2.57 Å) [MgSe₄ tetrahedron]", "Mn": "4 Se at 2.54 Å [MnSe₄ tetrahedron]", "Se1": "4 Mg at 2.56 Å", "Se2": "1 Mn at 2.54 Å and 3 Mg at 2.57 Å"}, "lowest_mixture_of_other_formulas": [{"formula": "MgSe", "space_group": "Fm-3m", "share_of_atoms": 0.8, "formation_energy_eV_per_atom": -1.473, "structure_is_from": "the Materials Project"}, {"formula": "MnSe", "space_group": "P6_3/mmc", "share_of_atoms": 0.2, "formation_energy_eV_per_atom": -0.93, "structure_is_from": "the Materials Project"}], "energy_above_that_mixture_meV_per_atom": 31}, "notes_on_the_results": {"notes": ["The lowest orders that were compared lie within 1 meV per magnetic atom of each other, so in this method the crystal would order only below about 10 K, if at all, unless other pairs of spins couple more strongly.", "Through its 4 Se, Mg shares corners with 9 Mg (Mg–Se–Mg 109 to 110°) and 3 Mn. Through its 4 Se, Mn shares corners with 12 Mg.", "Another structure of this formula, one built by analogy with a form of Zn₄MnSe₅, in space group Cm, lies 2 meV per atom below the crystal, which counts as a tie, and has nearly the same volume.", "The magnetic order is undecided, since the lowest states are too close to rank with confidence.", "The gap depends on the order: in r²SCAN+rVV10 and on the same k-points, another state, with a net moment of 5.0 μB per formula unit, has a gap that is 0.21 eV narrower."]}, "run_times": {"relaxation_and_ground_state": ["The learned potential PET-OMat, first guess at the structure, which DFT may not use (10 atoms): 9 s on 4 vCPUs (AMD EPYC).", "r²SCAN+rVV10 single point, 3 runs (spin-polarised): from 11 s (10 atoms, 32 k-points, light settings) to 18 s (20 atoms, 16 k-points, light settings) on 4 vCPUs (AMD EPYC), summing to 42 s.", "r²SCAN+rVV10 single point, 5 runs (spin-polarised): from 8 s (10 atoms, 160 k-points) to 51 s (20 atoms, 96 k-points) on 16 vCPUs (AMD EPYC), summing to 95 s.", "r²SCAN+rVV10 relaxation (10 atoms, 32 k-points, spin-polarised, 4 steps): 9 s on 16 vCPUs (AMD EPYC).", "r²SCAN+rVV10 single point with band energies, 2 runs (20 atoms, 96 k-points, spin-polarised): 52 s (bands at 14 k-points) and 2.0 min (bands at 90 k-points) on 16 vCPUs (AMD EPYC).", "Together these used 78 vCPU-minutes."]}}